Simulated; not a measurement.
{"formula": "La3PI3", "space_group": "I4_132", "property": "orbital make-up of the electronic states", "method": {"name": "r²SCAN+rVV10, with Löwdin's projections of the states", "program": "our DFT code", "known_error": "In our tests on 61 crystals, our DFT code and VASP agreed within 0.05 eV on a centre and 1 point on a share nine times in ten, but another choice of orbitals often changes a share by 10 to 60% of itself, and typically moves a centre by 0.1 eV, or by 0.3 for an early metal's d and 0.7 for a metal's p."}, "notes": ["Our DFT code projects the states on free atoms' orbitals, made orthogonal by Löwdin's method, and our own script averages over energy, so counts and shares are approximate.", "A shell's centre is the mean energy of the middle 80% of its filled states, over all its element's atoms, and its marks are the means around their 10% and 90% points. Its count includes its share of the bonds, so a formally empty shell has one too.", "Energies are from the Fermi level, and states are counted down to −12 eV, or −17 for La 5d, P 3p and I 5p. A shell may have gaps between its marks, so its centre is a mean and needn't be a level. Weight in a distant band can pull a mark far out, and the centre too.", "Densities of states are of both spins, and are converged to about 5%, except beside narrow peaks and in dips. Those at the Fermi level are averaged over about 0.1 eV, so beside a steep edge they take in its tail.", "The rest of the states lies in shells that aren't named, such as most elements' outer s, or in no orbital, as between the atoms. Most metals' empty p shells aren't projected on, so their neighbours' counts and shares take in part of that weight.", "The d shell of La is wide enough to take in part of the neighbours' states, so its weight in the filled states and at the Fermi level can be too high.", "The f shell of La is empty in the free atom, so its count is mixed in from other states, and its weight in the filled states and at the Fermi level depends much on the projection.", "These states are calculated without spin–orbit coupling, which would split I 5p."], "structure": {"cell": {"a": 12.458}, "sites": [["La", "24g", 0.125, 0.1078, 0.3578], ["P", "8a", 0.125, 0.125, 0.125], ["I", "24h", 0.125, 0.3863, 0.8637]], "relaxed_in": "r²SCAN+rVV10", "starting_structure": "a measured one from the Crystallography Open Database"}, "values": {"filled_shells": {"La 5d": {"electrons_per_atom": 2.2, "centre_eV": -2.87, "lower_mark_eV": null, "upper_mark_eV": -0.3}, "La 4f": {"electrons_per_atom": 0.2, "centre_eV": -2.52, "lower_mark_eV": -5.3, "upper_mark_eV": -0.1}, "P 3p": {"electrons_per_atom": 3.6, "centre_eV": -3.01, "lower_mark_eV": -3.5, "upper_mark_eV": -2.7}, "I 5p": {"electrons_per_atom": 5.2, "centre_eV": -4.83, "lower_mark_eV": -5.7, "upper_mark_eV": -3.9}}, "states_at_the_fermi_level_per_eV_per_atom": 0.59, "mean_states_per_eV_per_atom_in_ranges_from_the_fermi_level": {"−1.5 to 0 eV": 0.29, "−0.3 to 0 eV": 0.43, "0 to 0.3 eV": 0.52, "0 to 1.5 eV": 1.29}, "shares_at_the_fermi_level_percent": {"La 5d": 75, "La 4f": 13, "I 5p": 4, "P 3p": 1, "the rest": 6}, "states_at_the_fermi_level_per_eV_per_atom_of_its_element": {"La 5d": 1.03, "La 4f": 0.18, "P 3p": 0.058, "I 5p": 0.058}}, "ground_state": {"method": "r²SCAN+rVV10", "program": "our DFT code", "energy_above_hull_meV_per_atom": 0, "magnetic_order": "none"}, "notes_on_the_results": {"notes": ["Part of La 5d lies far down, among the s bands, which pull its lower mark down to −8.5 eV, so that isn't given as a value.", "Within 1.5 eV of the Fermi level the density of states, per eV and atom and averaged over about 0.1 eV, is highest (6.28) at the upper end of that range. Unaveraged, it is under 0.002, as in a gap or a very light band, from about −2.63 to −1.33 eV."]}, "run_times": {"this_property": ["Our DFT code, r²SCAN+rVV10 single point with density of states (28 atoms, 4×4×4 k-mesh, 8×8×8 k-mesh for the density of states): 2.6 min on 16 vCPUs (AMD EPYC)."]}}